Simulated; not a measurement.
{"formula": "Ag3CrO4Cl", "space_group": "P4/nmm", "property": "band gap under pressure", "method": {"name": "r²SCAN, from cells of slightly less and more volume with the shape and atoms relaxed, at 0 K", "program": "dft", "known_error": "In our tests of r²SCAN on nine mostly stiff crystals without moments, the gap's dE/d ln V was on average 1.0 eV from the measured one and its dE/dP 7 meV per GPa, though a soft crystal's error per GPa can be many times that."}, "notes": ["The remaining notes are on the crystal's structure and ground state.", "The gap in r²SCAN is typically 20 to 30% too narrow, by our tests."], "values": {"gap_slope_with_pressure_meV_per_GPa": -59.3, "gap_slope_with_log_volume_eV": 3.98, "least_direct_gap_slope_with_log_volume_eV": 4.03, "hydrostatic_bulk_modulus_GPa": 67.2}, "structure": {"origin_choice": 2, "cell": {"a": 7.356, "c": 5.266}, "sites": [["Ag", "2c", 0.25, 0.25, 0.383], ["Ag", "4d", 0, 0, 0], ["Cr", "2b", 0.75, 0.25, 0.5], ["Cl", "2c", 0.25, 0.25, 0.8615], ["O", "8i", 0.25, 0.5691, 0.3123]], "relaxed_in": "r²SCAN", "starting_structure": "a measured one from the Crystallography Open Database"}, "ground_state": {"method": "r²SCAN", "program": "dft", "energy_above_hull_meV_per_atom": 4, "band_gap_eV": 1.33, "magnetic_order": "none"}, "notes_on_the_results": {"notes": ["With 2% less and more volume (steps of 0.02 in ln V), and the shape and atoms relaxed, the pressure changes by +1.42 and −1.26 GPa, which is a bulk modulus of 67.2 GPa. Each 1% of volume changes a by 0.30% and c by 0.40%.", "The r²SCAN gap changes by −79 meV when squeezed and by +81 meV when stretched, so dE/d ln V is 3.98 eV and dE/dP is −59.3 meV per GPa.", "The least direct gap changes by −79 meV when squeezed and by +82 meV when stretched, so its dE/d ln V is 4.03 eV and its dE/dP is −59.9 meV per GPa."]}, "run_times": {"this_property": ["r²SCAN relaxation in a fixed cell, 5 runs (18 atoms, 175 k-points): from 10 s (1 step) to 17 s (5 steps) on 16 vCPUs (AMD EPYC), summing to 68 s.", "r²SCAN single point with band energies, 3 runs (18 atoms, bands at 32 k-points): from 19 s (45 k-points) to 21 s (48 k-points) on 4 vCPUs (AMD EPYC), summing to 60 s.", "Together these used 22 vCPU-minutes."]}}